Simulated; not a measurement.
{"formula": "BeSiN2", "space_group": "Pna2_1", "property": "point defect", "of": {"defect": "Si on Be's site"}, "method": {"name": "r²SCAN supercell at one k-point, searched from several starting structures in PBEsol, corrected for its size, and set against HSE06's band edges", "program": "VASP 6.6.1, with our DFT code for the band edges and the permittivity, and pydefect 0.10.1 for the correction", "known_error": "This sort of defect wasn't checked systematically, but donors' levels deeper than 0.1 eV were 0.4 eV from measured ones on average, and anion vacancies' 0.6 eV; formation energies were 0.5 eV off for Schottky and Frenkel pairs, nearly all in halides, and a like calculation of neutral oxygen vacancies was 0.8 eV off."}, "notes": ["Charges from +2 to 0 were calculated, in a supercell of 128 atoms whose images lie 11.0 Å apart. There, at one mean-value k-point, away from Γ, VASP relaxed eight defect structures with PBEsol, and then, with r²SCAN, the best at each charge that the defect held. A relaxation stops, often at its first step in the second functional, once it is predicted to gain under 4 meV more in the first or 8 meV in the second, and that gain is counted. One that runs out of steps may have up to 50 meV left. The size correction (after Kumagai and Oba) uses a static permittivity of 8.0 to 9.1 by axis.", "The remaining notes are on the crystal's structure and ground state.", "The gap in r²SCAN is typically 20 to 30% too narrow, by our tests."], "caution": "Some of these results are doubtful; see the notes after them.", "values": {"host_band_gap_eV": 6.5, "stable_charges": [2, 0], "further_charges_may_be_stable": true, "transition_levels": [{"charges": "+2/0", "above_valence_band_eV": 4.76, "below_conduction_band_eV": 1.74}], "formation_energy_with_fermi_level_at_valence_band_top_eV": {"+2": -5.12, "+1": -0.28, "0": 4.4}, "formation_energy_with_fermi_level_in_mid_gap_eV": 1.38, "growth_for_these_energies": {"favours_the_defect": "most", "chemical_potentials_from_elements_at_0_K_eV": {"Si": 0.0, "Be": -1.11}, "in_equilibrium_with": ["elemental Si", "solid Si₃N₄ from the Materials Project"]}, "opposite_growth": {"chemical_potentials_from_elements_at_0_K_eV": {"Si": -2.19, "Be": -1.34}, "in_equilibrium_with": ["N₂ gas at 1000 K and 1 bar", "solid Be₃N₂ from the Materials Project"], "adds_to_formation_energy_eV": 1.95}, "capture_of_a_carrier": {"charge_before": 0, "captures": "hole", "zero_phonon_line_eV": 4.68, "relaxation_energy_eV": 1.71, "mean_phonon_energy_meV": 90, "huang_rhys_factor": 19.0, "classical_barrier_to_nonradiative_capture_eV": 1.3, "emission_peak_if_radiative_eV": 2.98, "emission_width_at_300_K_eV": 0.95}}, "structure": {"cell": {"a": 4.971, "b": 5.741, "c": 4.673}, "sites": [["Be", "4a", 0.083, 0.1253, 0], ["Si", "4a", 0.0851, 0.6251, -0.0003], ["N", "4a", 0.0847, 0.1281, 0.3795], ["N", "4a", 0.0791, 0.6221, 0.374]], "relaxed_in": "r²SCAN", "starting_structure": "a measured one from the Crystallography Open Database"}, "ground_state": {"method": "r²SCAN", "program": "our DFT code", "energy_above_hull_meV_per_atom": 0, "magnetic_order": "none"}, "notes_on_the_results": {"notes": ["Aligned by the mean electrostatic potential, HSE06's valence-band top lies 0.68 eV below r²SCAN's, and its conduction-band bottom 0.02 eV above r²SCAN's, whose gap is 5.80 eV with the supercell's settings. Unless it is said below, a deep level stays put while those edges move, so its depth changes by that edge's shift.", "The level (+2/0) takes more than one electron at once, but there the charge +1 lies 0.08 eV higher, so near that a negative U isn't shown.", "At a charge of +2, it has 4 N at 1.74 Å, where Be had 4 N at 1.77 Å. At a charge of 0, it has 4 N at 1.78 to 2.02 Å, where Be had 4 N at 1.77 Å, and lies 0.4 Å off the site.", "At a charge of 0 the defect can capture a hole from the valence-band top, which frees 4.68 eV. The atoms then move, by 1.5 amu^½ Å in mass-weighted distance, and give 1.71 eV to phonons, so the emission peaks at 2.98 eV. Of that relaxation, 0.22 eV is the correction for the cell's size, mostly for the ions' polarisation beyond it. The motion and its forces are only those within the cell. By the forces that set off that motion, the phonons' mean energy is 90 meV, and so the Huang–Rhys factor is 19. That makes the band 0.92 eV wide at half its height in the cold, and 0.95 eV at 300 K. The two states' parabolas cross 1.3 eV up, which is the classical barrier to capture without light. Any error in HSE06's gap passes into these energies. This capture is at the level (+1/0), 4.68 eV above the valence-band top and 1.82 eV below the conduction-band bottom. That isn't among the levels above, since the state at a charge of +1 misses being stable by 0.08 eV where it comes nearest. In that state, with one unpaired electron and 58% of the atoms' spin on one Si and three N, it has 4 N at 1.76 to 1.86 Å, where Be had 4 N at 1.77 Å. Stiff modes rule the phonons' mean energy, so the Huang–Rhys factor is a lower bound. The hole is taken from its band's edge, though by this method it first traps itself in this crystal, by 0.15 eV, which would lower the zero-phonon line by as much. In our tests in GaN, this method's emission peaks were 0.15 to 0.9 eV too low.", "No run was made at a negative charge, since the search stops where PBEsol shows no level of the defect's own for more electrons, so such a state isn't ruled out.", "N₂ is taken as no richer than at 1000 K and 1 bar, and all else is at 0 K. With the Fermi level less than 2.56 eV above the valence-band top its energy is below zero, so it would form until it had pushed the Fermi level back.", "Only the nearest neighbours are listed, so longer bonds may be left out. HSE06 often makes so wide a gap too narrow, by a few tenths of an eV or, in the widest, by over 2 eV, so levels may lie further from one edge or both than is given, and one just inside the true gap may be missed. The edges' error also passes into the formation energies of charged states, and of those with a shallow or localised carrier."]}, "run_times": {"this_property": ["Our DFT code, r²SCAN single point (16 atoms, 72 k-points): 4 s on 4 vCPUs (AMD EPYC).", "Our DFT code, HSE06 single point with band energies (16 atoms, 54 k-points, bands at 3 k-points): 18 s on 16 vCPUs (AMD EPYC).", "Our DFT code, r²SCAN single point with band energies (16 atoms, 180 k-points, bands at 4 k-points): 16 s on 4 vCPUs (AMD EPYC).", "Our DFT code, r²SCAN DFPT Γ-point phonons, permittivity and Born charges with their ground state (16 atoms, 72 k-points, further k-points of its own for the field's response): 11 s on 16 vCPUs (AMD EPYC).", "pydefect, finite-size charge corrections, 8 runs: 2 s each on 4 vCPUs (Intel Xeon), summing to 16 s.", "Its runs, timed or not, include those on the perfect crystal, and any on an element, but not those behind its hull of competing phases."]}}